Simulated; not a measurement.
{"formula": "Cu2AuF6", "space_group": "C2/c", "property": "a calculation that gave no result", "of": {"calculation": "a fit to the energies of spin orders", "settings": {"transition": "Néel"}}, "method": {"name": "a fit to the energies of spin orders, for the crystal as relaxed in r²SCAN+U (U = 3 eV on Cu)", "program": "The DFT code for the ground state"}, "notes": ["The remaining notes are on the crystal's structure and ground state.", "r²SCAN+U can choose the wrong magnetic order, or give one to a crystal that really has none.", "Where Cu is beyond divalent, the gap and the moments can be false: r²SCAN with a U gave both to LaCuO₃, whose films are paramagnetic metals (Wang et al., arXiv:2504.07369, 2025)."], "caution": "Some of these results are doubtful; see the notes after them.", "structure": {"cell": {"a": 8.929, "b": 10.247, "c": 5.832, "beta": 105.73}, "sites": [["Cu", "8f", 0.1347, 0.0861, 0.1183], ["Au", "4e", 0, 0.3995, 0.25], ["F", "8f", 0.0897, 0.0904, 0.5069], ["F", "8f", 0.1566, 0.2655, 0.1725], ["F", "8f", 0.1571, 0.451, 0.7256]], "relaxed_in": "r²SCAN+U (U = 3 eV on Cu)", "starting_structure": "a calculated one from the Alexandria database"}, "ground_state": {"method": "r²SCAN+U", "program": "dft", "energy_above_hull_meV_per_atom": 125, "magnetic_order": "antiferromagnetic"}, "notes_on_the_results": {"notes": ["Those differ slightly, which adds to the error of any difference between the runs, and can by itself fail a check.", "The calculation in r²SCAN+U (U = 3 eV on Cu) gave no ordering temperature. The couplings were to be fitted to the energies of collinear orders. 12 runs were made, in cells of up to 36 atoms, of which 3 are left out, for moments that changed their sizes or directions. The k-meshes have 20 to 40 points. That leaves too few to fix the couplings, so there are no values. Spins that turn over or change size with their order don't follow a Heisenberg model.", "The remaining notes are on the crystal's structure and ground state.", "The crystal has moments on Au, which has no U, and in our tests on such compounds the gap in r²SCAN+U was typically a third of HSE06's."]}, "run_times": {"this_calculation": ["r²SCAN+U single point, 3 runs (18 atoms, 40 k-points, spin-polarised): 22 to 31 s each on 4 vCPUs, summing to 78 s.", "r²SCAN+U single point, 6 runs (spin-polarised): from 12 s (18 atoms, 40 k-points) to 53 s (36 atoms, 20 k-points) on 16 vCPUs, summing to 2.1 min.", "r²SCAN+U single point, 2 runs (18 atoms, 40 k-points, spin-polarised): 53 to 70 s each on 4 vCPUs.", "r²SCAN+U single point (36 atoms, 20 k-points, spin-polarised): 23 s on 16 vCPUs (AMD EPYC).", "Together these used 53 vCPU-minutes."]}}